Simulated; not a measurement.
{"formula": "YScMgGa", "space_group": "F-43m", "property": "optical response and colour of a metal", "method": {"name": "r²SCAN", "program": "dft", "known_error": "In our tests on 21 metals, its reflectance near 633 nm missed the measured one by 4 percentage points in the median, but by 19 to 28 in copper, TiN and AuAl₂, and in an earlier test by 38 in VN."}, "notes": ["The spectrum is that of independent particles, without local fields or spin–orbit coupling. The free electrons' damping isn't calculated, but taken as 0.1 eV. The transitions between bands are smeared by 0.1 eV, and their lifetimes, which would smooth peaks and dips, are left out.", "A reflectance is a flat surface's at normal incidence, and the colour is that of its mirror reflection in daylight. They and ε are means over polarisations. The film is free-standing and has that mean ε, and the sunlight is AM1.5G. The sphere is far smaller than the wavelength, and a value for a range is a mean over photon energy.", "The lowest plasmon is taken as the first energy at which ε₁ rises through zero with an ε₂ under 2, or under 5 if that zero is sharp. The strongest peak of energy loss can lie far higher. Over 8 eV ε₁ often grazes zero, so the plasmon can be many eV wide, and another zero could have counted. Its energy hasn't been tested against measurement."], "structure": {"cell": {"a": 7.09}, "sites": [["Y", "4a", 0, 0, 0], ["Sc", "4b", 0.5, 0.5, 0.5], ["Mg", "4c", 0.25, 0.25, 0.25], ["Ga", "4d", 0.75, 0.75, 0.75]], "relaxed_in": "r²SCAN", "starting_structure": "a calculated one from the Alexandria database"}, "values": {"unscreened_plasma_energy_of_free_electrons_eV": 2.94, "lowest_plasmon_eV": 13.08, "interband_onset_eV": 0.6, "reflectance_percent": {"450 nm": 52, "550 nm": 52, "633 nm": 58, "650 nm": 57}, "permittivity_at_633_nm": {"ε1": -0.16, "ε2": 26}, "interband_ε2": {"0.5 eV": 0.22, "0.75 eV": 19, "1 eV": 25, "1.25 eV": 33, "1.5 eV": 30, "2 eV": 24, "3 eV": 14, "5 eV": 8.4}, "plasmonic_quality_−ε1/ε2_at_633_nm": 0.01, "colour_CIELAB": {"L*": 79, "a*": 2, "b*": 1, "C*": 2}, "sunlight_absorbed_by_an_opaque_piece_percent": 45, "daylight_through_a_10_nm_film_percent": 22, "absorption_of_a_small_sphere_in_water_um2_per_um3": {"400 to 700 nm": 14, "700 to 1350 nm": 3.9}, "mean_interband_ε2_from_800_to_2500_nm": 24}, "ground_state": {"method": "r²SCAN", "program": "dft", "energy_above_hull_meV_per_atom": 88, "magnetic_order": "none"}, "notes_on_the_results": {"notes": ["The mean ε₁ first rises through zero at 0.48 eV, but with an ε₂ of 7.5 that is too damped to count as a plasmon. The lowest zero that is sharp, or has little loss, is the plasmon at 13.08 eV.", "Up to 8 eV, the mean ε₂ of the transitions between bands has local peaks of 35 at 1.4 eV, 8.3 at 5.2 eV and 2.6 at 7.7 eV. It first reaches 1 at 0.60 eV. A clear window, in which it stays under 1 just above the plasmon, is looked for only where the plasmon lies under 5 eV.", "Between 0.5 and 5 eV, a small sphere of it in water absorbs with its most prominent peak at 4.50 eV, where its cross-section for each volume is 95 μm² per μm³ and ε is −2.6 + 4.9i. The sphere's plasmon needs ε₁ near −3.5 and a small ε₂."]}, "run_times": {"this_property": ["r²SCAN single point with independent-particle optics (4 atoms, 9×9×9 k-mesh, 60 bands, k·p interpolation between the k-points): 12 s on 4 vCPUs (AMD EPYC)."]}}